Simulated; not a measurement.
{"formula": "C9H8MnO6", "space_group": "P2_1", "property": "Bader charges", "method": {"name": "r²SCAN+rVV10, with Bader's analysis of the density", "program": "our DFT code", "known_error": "In our tests on over 100 crystals, our DFT code's and VASP's mean charges of an element differed by 0.01 e in the median, and by about 0.3 e at most, in perchlorates, where our DFT code's match a calculation with all the electrons."}, "notes": ["Sites are numbered by element in the order of the structure's list, and are given only where an element's atoms differ by 0.05 e or more.", "A Bader charge is not an oxidation state: in a salt it's usually smaller, and in an alloy it also counts how the atoms share the space.", "Our own script averages the atoms' charges, and gives any maximum of the density on a bond between two like atoms of a non-metal or metalloid to those atoms.", "The remaining notes are on the crystal's structure and ground state.", "Without a U, the gap in r²SCAN+rVV10 of a compound with moments on an open d shell can be several times too narrow.", "r²SCAN+rVV10 can choose the wrong magnetic order, or give one to a crystal that really has none."], "structure": {"cell": {"a": 5.068, "b": 9.323, "c": 9.577, "beta": 87.67}, "sites": [["Mn", "2a", 0.2191, 0.0066, 0.4474], ["H", "2a", 0.0286, 0.7923, 0.6107], ["H", "2a", 0.1215, 0.6836, 0.033], ["H", "2a", 0.2197, 0.3625, 0.4519], ["H", "2a", 0.1715, 0.6187, 0.2742], ["H", "2a", 0.1629, 0.2213, 0.1626], ["H", "2a", 0.4061, 0.7127, 0.1648], ["H", "2a", 0.4367, 0.0571, 0.0643], ["H", "2a", 0.4879, 0.9081, 0.8493], ["C", "2a", 0.0219, 0.2692, 0.9603], ["C", "2a", 0.0423, 0.3576, 0.8428], ["C", "2a", 0.1856, 0.2894, 0.0713], ["C", "2a", 0.239, 0.4644, 0.8343], ["C", "2a", 0.2863, 0.5657, 0.7151], ["C", "2a", 0.289, 0.7169, 0.2632], ["C", "2a", 0.3819, 0.3935, 0.0647], ["C", "2a", 0.4089, 0.4771, 0.9455], ["C", "2a", 0.4852, 0.7247, 0.3778], ["O", "2a", 0.046, 0.385, 0.4151], ["O", "2a", 0.095, 0.6051, 0.6415], ["O", "2a", 0.1204, 0.8403, 0.2668], ["O", "2a", 0.3633, 0.1188, 0.6165], ["O", "2a", 0.5167, 0.6127, 0.6943], ["O", "2a", 0.5077, 0.3344, 0.5453]], "relaxed_in": "r²SCAN+rVV10", "starting_structure": "a measured one from the Crystallography Open Database"}, "values": {"mean_charges_e": {"Mn": 1.61, "H": 0.22, "C": 0.47, "O": -1.27}, "charges_of_unlike_sites_e": {"H1": 0.63, "H2": 0.07, "H3": 0.64, "H4": 0.11, "H5": 0.1, "H6": 0.08, "H7": 0.08, "H8": 0.08, "C1": -0.03, "C2": 0.48, "C3": -0.04, "C4": -0.02, "C5": 1.71, "C6": 0.42, "C7": -0.03, "C8": -0.05, "C9": 1.76, "O1": -1.27, "O2": -1.3, "O3": -1.18, "O4": -1.29, "O5": -1.28, "O6": -1.29}, "mean_basin_volumes_Å3": {"Mn": 10.0, "H": 4.9, "C": 8.9, "O": 15.3}}, "ground_state": {"method": "r²SCAN+rVV10", "program": "our DFT code", "energy_above_hull_meV_per_atom": 181, "magnetic_order": "antiferromagnetic"}, "notes_on_the_results": {"notes": ["The basins leave out 2% of the cell, where the density is under 0.001 electrons per bohr³.", "The remaining notes are on the crystal's structure and ground state.", "Its volume ends 8% smaller than in the measured structure from which it began. The calculation leaves out thermal and zero-point expansion."]}, "run_times": {"this_property": ["Our DFT code, r²SCAN+rVV10 single point with Bader charges (96 atoms, 40 k-points, spin-polarised): 3.1 min on 16 vCPUs (AMD EPYC)."]}}